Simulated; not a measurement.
{"formula": "Sn3GeTe4", "space_group": "R3m", "property": "second-order optical susceptibility", "method": {"name": "r²SCAN perturbation theory to third order, for the electrons at low frequency with the ions held, on the structure from r²SCAN+rVV10", "program": "The DFT code, with our own scripts for the figures over directions", "known_error": "The error of these figures isn't known, since our tests against measurement counted no such run."}, "notes": ["The response has local fields but no excitons, and keeps r²SCAN's own gap, which is about 0.3 eV on its k-mesh, though a mesh can miss the band edges.", "If spin–orbit coupling, which this response leaves out, makes the real gap narrower than r²SCAN's is without it, the electrons' response is probably larger, and if it closes or inverts the gap these values don't hold.", "Where a cation has a lone pair, as Pb, Bi and Sn can, r²SCAN can greatly overstate the polar distortion, as it did in PbTiO₃ and Sn₂P₂S₆.", "The remaining notes are on the crystal's structure and ground state.", "The ground state's two gaps alone don't show whether spin–orbit coupling has inverted the bands.", "With spin–orbit coupling a gap in r²SCAN+rVV10 is usually too narrow, unless the bands are inverted, so it needn't be nearer the real one than the gap without."], "caution": "Some of these results are doubtful; see the notes after them.", "structure": {"cell": {"a": 8.819, "c": 11.111}, "sites": [["Sn", "9b", 0.1669, 0.8331, 0], ["Ge", "3a", 0, 0, 0.6442], ["Te", "3a", 0, 0, 0.1822], ["Te", "9b", 0.1613, 0.8387, 0.518]], "relaxed_in": "r²SCAN+rVV10", "starting_structure": "an ordered model of a disordered alloy, made by putting other elements into a structure from the Materials Project or the Crystallography Open Database and relaxing it with the learned potential PET-OMat"}, "values": {"powder_d_pm_per_V": null, "largest_d_with_pump_and_harmonic_polarised_alike_pm_per_V": null}, "ground_state": {"method": "r²SCAN+rVV10", "program": "dft", "energy_above_hull_meV_per_atom": 19, "magnetic_order": "none"}, "notes_on_the_results": {"notes": ["This run failed a check, so its figures are only in these notes, as calculated, and aren't given as values. In r²SCAN+rVV10 the gap is only 0.24 eV, under our limit of 0.3 eV, below which a response of third order may be far off. In r²SCAN+rVV10 the least direct gap is only 0.24 eV, under our limit of 0.7 eV, below which a response of third order depends strongly on the gap, and may not be converged.", "d = χ⁽²⁾/2 in pm/V, with x along a and z along c: d₃₁ = +1504, d₃₃ = −1126, d₂₂ = −1101, and symmetry gives the rest.", "Kurtz and Perry's root mean square over orientations, as for a powder, is 1601 pm/V. With the pump and its harmonic polarised alike, d reaches 2302 pm/V, at θ = 64° from z and φ = 30° from x.", "The electrons' refractive index at low frequency is 6.356 for light polarised across c and 6.115 along it. Miller's ratio, the powder's d over the cube of the mean susceptibility of 38.4, is 0.028 pm/V. The run bounds its own numerical error at 28.7 pm/V in an entry of d.", "The remaining notes are on the crystal's structure and ground state.", "In r²SCAN+rVV10, a gap as narrow as this crystal's is often half the real one, or less."]}, "run_times": {"this_property": ["r²SCAN DFPT Raman tensors and χ⁽²⁾ with their ground state (8 atoms, 4×4×4 k-mesh, 11×11×11 k-mesh for the density and further k-points of its own for the field's response): 43 min on 16 vCPUs (AMD EPYC)."]}}